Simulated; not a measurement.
{"formula": "V13Mo3", "space_group": "Amm2", "property": "electric field gradients and quadrupole couplings", "method": {"name": "r²SCAN", "program": "dft", "known_error": "In our tests on 74 crystals, 83 quadrupole couplings of various elements lay typically 10% from the measured ones, and within 25% four times in five, though small ones can be far off."}, "notes": ["The gradients are for atoms at rest. Vzz is the tensor's principal value of largest size. A coupling is the size of eQVzz/h, for the isotope's tabulated quadrupole moment Q (Stone, IAEA, INDC(NDS)-0833, 2021). A site's number counts its element's sites in the structure's order."], "caution": "Some of these results are doubtful; see the notes after them.", "structure": {"cell": {"a": 6.033, "b": 8.268, "c": 8.766}, "sites": [["V", "2a", 0, 0, 0], ["V", "2a", 0, 0, 0.4896], ["V", "2b", 0.5, 0, 0.4907], ["V", "4c", 0.2487, 0, 0.2489], ["V", "4d", 0, 0.2518, 0.2455], ["V", "4e", 0.5, 0.2479, 0.7463], ["V", "8f", 0.2493, 0.2486, 0.9955], ["Mo", "2b", 0.5, 0, 0.0012], ["Mo", "4c", 0.2492, 0, 0.7428]], "relaxed_in": "r²SCAN", "starting_structure": "a calculated one from the Alexandria database"}, "values": {"sites": {"V1": {"Vzz_1e21_V_per_m2": 0.74, "asymmetry": 0.78, "Vzz_axis": "along b", "isotope": "51V", "quadrupole_coupling_size_MHz": 0.935, "highest_NQR_line_MHz": 0.187}, "V2": {"Vzz_1e21_V_per_m2": 0.78, "asymmetry": 0.54, "Vzz_axis": "along b", "isotope": "51V", "quadrupole_coupling_size_MHz": 0.977, "highest_NQR_line_MHz": 0.203}, "V3": {"Vzz_1e21_V_per_m2": 0.92, "asymmetry": 0.22, "Vzz_axis": "along b", "isotope": "51V", "quadrupole_coupling_size_MHz": 1.15, "highest_NQR_line_MHz": 0.246}, "V4": {"Vzz_1e21_V_per_m2": 0.73, "asymmetry": 0.76, "Vzz_axis": "along b", "isotope": "51V", "quadrupole_coupling_size_MHz": 0.918, "highest_NQR_line_MHz": 0.184}, "V5": {"Vzz_1e21_V_per_m2": -0.46, "asymmetry": 0.41, "Vzz_axis": "at 72° to its shortest bond (to Mo)", "isotope": "51V", "quadrupole_coupling_size_MHz": 0.58, "highest_NQR_line_MHz": 0.122}, "V6": {"Vzz_1e21_V_per_m2": -0.37, "asymmetry": 0.58, "Vzz_axis": "at 77° to its shortest bond (to Mo)", "isotope": "51V", "quadrupole_coupling_size_MHz": 0.467, "highest_NQR_line_MHz": 0.097}, "V7": {"Vzz_1e21_V_per_m2": 0.51, "asymmetry": 0.99, "isotope": "51V", "quadrupole_coupling_size_MHz": 0.639, "highest_NQR_line_MHz": 0.122}, "Mo1": {"Vzz_1e21_V_per_m2": 5.6, "asymmetry": 0.84, "isotope": "95Mo", "quadrupole_coupling_size_MHz": 2.98, "highest_NQR_line_MHz": 0.808}, "Mo2": {"Vzz_1e21_V_per_m2": -5.91, "asymmetry": 0.77, "isotope": "95Mo", "quadrupole_coupling_size_MHz": 3.14, "highest_NQR_line_MHz": 0.863}}}, "ground_state": {"method": "r²SCAN", "program": "dft", "energy_above_hull_meV_per_atom": 19, "magnetic_order": "none"}, "notes_on_the_results": {"notes": ["At V1, a coarser mesh of k-points changes the gradient by 10%.", "At V2, a coarser mesh of k-points changes the gradient by 7%.", "At V3, a coarser mesh of k-points changes the gradient by 6%.", "At V4, a coarser mesh of k-points changes the gradient by 5%.", "At V5, a coarser mesh of k-points changes the gradient by 8%.", "At V6, a coarser mesh of k-points changes the gradient by 7%.", "At V7, a coarser mesh of k-points changes the gradient by 10%.", "By Löwdin's projections, V1's d orbitals hold 4.01 electrons, and dxy + dx²−y² − (dxz + dyz)/2 − dz² is −0.10, with z along the axis of Vzz; V2's d orbitals hold 4.01 electrons, and dxy + dx²−y² − (dxz + dyz)/2 − dz² is −0.06, with z along the axis of Vzz; V3's d orbitals hold 4.00 electrons, and dxy + dx²−y² − (dxz + dyz)/2 − dz² is −0.06, with z along the axis of Vzz. These counts move charge from anions to cations, so they compare only between sites with like neighbours, and to about 0.03 electron. A positive imbalance makes Vzz more positive, but uneven p orbitals, which aren't counted, often outweigh it.", "At Mo1 and Mo2, a coarser mesh of k-points may change the gradient by up to a quarter, or by 0.04 × 10²¹ V/m² where it is small.", "Where the asymmetry is near 1, Vzz's sign and axis say little.", "The remaining notes are on the crystal's structure and ground state.", "Another structure of this formula, one built by analogy with a form of V₁₃Ga₃, in space group Amm2 too but with its atoms arranged differently, lies 10 meV per atom below the crystal."]}, "run_times": {"this_property": ["r²SCAN single point with electric field gradients, 2 runs (16 atoms): 18 s (384 k-points) and 26 s (864 k-points) on 16 vCPUs (AMD EPYC).", "r²SCAN single point (16 atoms, 384 k-points): 29 s on 16 vCPUs (AMD EPYC).", "Together these used 19 vCPU-minutes."]}}